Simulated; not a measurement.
{"formula": "K4SnS4", "space_group": "P4_2/nmc", "property": "Mössbauer parameters", "of": {"nucleus": "119Sn"}, "method": {"name": "r²SCAN+rVV10", "program": "dft", "known_error": "In our tests its isomer shifts missed 27 measured ones by 0.12 mm/s on average, and its splittings were typically a quarter off, and too large for tin(II)."}, "notes": ["The parameters are for atoms at rest. Velocities are for the γ ray of 23.87 keV. The splitting has the sign of eQVzz, for the excited level's tabulated quadrupole moment Q of −132 mb (Stone, IAEA, INDC(NDS)-0833, 2021).", "The isomer shift is against CaSnO₃ or SnO₂, from the density at the nucleus by a straight line that is fitted to the measured shifts of 27 sites. How well it ranks similar crystals hasn't been tested.", "Spin–orbit coupling is left out, which can move the gradients at and beside Sn. In our tests it moved some heavy elements' by next to nothing, and Bi's in Bi₂Se₃ by over half.", "The remaining notes are on the crystal's structure and ground state.", "The gap in r²SCAN+rVV10 is typically 20 to 30% too narrow, by our tests."], "caution": "The crystal's structure or ground state is in some doubt; see the notes after the results.", "values": {"sites": {"Sn": {"isomer_shift_mm_per_s": 1.23, "quadrupole_splitting_mm_per_s": 0.04, "Vzz_1e21_V_per_m2": -0.46, "asymmetry": 0, "Vzz_axis": "along c"}}}, "structure": {"origin_choice": 2, "cell": {"a": 8.814, "c": 7.036}, "sites": [["K", "8g", 0.25, 0.0234, 0.605], ["Sn", "2a", 0.75, 0.25, 0.75], ["S", "8g", 0.25, 0.5289, 0.0519]], "relaxed_in": "r²SCAN+rVV10", "starting_structure": "a calculated one from the Alexandria database"}, "ground_state": {"method": "r²SCAN+rVV10", "program": "dft", "energy_above_hull_meV_per_atom": 11, "magnetic_order": "none"}, "notes_on_the_results": {"notes": ["By Löwdin's projections, Sn's valence shell holds 1.14 s and 2.11 p electrons, of which the p orbital along the axis of Vzz holds 0.71 electrons, and the two across it 0.70 each on average. These counts move charge from anions to cations, so they compare only between sites with like neighbours, and to about 0.03 electron. In our tests an imbalance of under 0.2 electron followed the gradient poorly. In a few test crystals an s electron was worth about +3.6 mm/s of shift, and a p electron −0.4.", "The remaining notes are on the crystal's structure and ground state.", "The crystal lies 11 meV per atom above another structure of this formula, one built by analogy with a form of Rb₄SnS₄, in space group P-43n."]}, "run_times": {"this_property": ["r²SCAN+rVV10 single point with electric field gradients (18 atoms, 72 k-points): 34 s on 4 vCPUs (Intel Xeon).", "r²SCAN+rVV10 single point (18 atoms, 72 k-points): 44 s on 4 vCPUs (Intel Xeon).", "Together these used 5.2 vCPU-minutes."]}}